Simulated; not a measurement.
{"formula": "Mg5HfRh6", "space_group": "Cmmm", "property": "optical response and colour of a metal", "method": {"name": "r²SCAN", "program": "dft", "known_error": "In our tests on 21 metals, its reflectance near 633 nm missed the measured one by 4 percentage points in the median, but by 19 to 28 in copper, TiN and AuAl₂, and in an earlier test by 38 in VN."}, "notes": ["The spectrum is that of independent particles, without local fields or spin–orbit coupling. The free electrons' damping isn't calculated, but taken as 0.1 eV. The transitions between bands are smeared by 0.1 eV, and their lifetimes, which would smooth peaks and dips, are left out.", "A reflectance is a flat surface's at normal incidence, and the colour is that of its mirror reflection in daylight. They and ε are means over polarisations. The film is free-standing and has that mean ε, and the sunlight is AM1.5G. The sphere is far smaller than the wavelength, and a value for a range is a mean over photon energy.", "The lowest plasmon is taken as the first energy at which ε₁ rises through zero with an ε₂ under 2, or under 5 if that zero is sharp. The strongest peak of energy loss can lie far higher. Over 8 eV ε₁ often grazes zero, so the plasmon can be many eV wide, and another zero could have counted. Its energy hasn't been tested against measurement."], "structure": {"cell": {"a": 4.41, "b": 13.173, "c": 6.245}, "sites": [["Mg", "2a", 0, 0, 0], ["Mg", "4i", 0, 0.3333, 0], ["Mg", "4j", 0, 0.33, 0.5], ["Hf", "2d", 0, 0, 0.5], ["Rh", "4l", 0, 0.5, 0.2504], ["Rh", "8n", 0, 0.1654, 0.25]], "relaxed_in": "r²SCAN", "starting_structure": "a calculated one from the Alexandria database"}, "values": {"unscreened_plasma_energy_of_free_electrons_eV": 5.44, "least_unscreened_plasma_energy_over_polarisations_eV": 5.23, "polarisation_of_plasmon_and_onset": "none, as they are those of the mean ε", "lowest_plasmon_eV": 14.93, "interband_onset_eV": null, "reflectance_percent": {"450 nm": 51, "550 nm": 54, "633 nm": 55, "650 nm": 55}, "permittivity_at_633_nm": {"ε1": -3.5, "ε2": 16}, "interband_ε2": {"0.5 eV": 61, "0.75 eV": 38, "1 eV": 21, "1.25 eV": 13, "1.5 eV": 14, "2 eV": 16, "3 eV": 9.6, "5 eV": 8.3}, "plasmonic_quality_−ε1/ε2_at_633_nm": 0.21, "colour_CIELAB": {"L*": 78, "a*": -1, "b*": 3, "C*": 3}, "sunlight_absorbed_by_an_opaque_piece_percent": 37, "daylight_through_a_10_nm_film_percent": 29, "width_of_hyperbolic_range_eV": 0.0, "absorption_of_a_small_sphere_in_water_um2_per_um3": {"400 to 700 nm": 21, "700 to 1350 nm": 6.8}, "mean_interband_ε2_from_800_to_2500_nm": 27}, "ground_state": {"method": "r²SCAN", "program": "dft", "energy_above_hull_meV_per_atom": 0, "magnetic_order": "none"}, "notes_on_the_results": {"notes": ["The free electrons' plasma energy is 5.44 eV (5.8 along a, 5.2 along b and 5.3 along c). The mean ε₁ first rises through zero at 4.25 eV, but with an ε₂ of 7.4 that is too damped to count as a plasmon. The lowest zero that is sharp, or has little loss, is the plasmon at 14.93 eV.", "Up to 8 eV, the mean ε₂ of the transitions between bands has a local peak of 17 at 1.8 eV. It is already over 1 at 0.3 eV, the lowest energy that is looked at, so no onset is given. A clear window, in which it stays under 1 just above the plasmon, is looked for only where the plasmon lies under 5 eV.", "At 633 nm, depending on the polarisation, it reflects 57% along a, 56% along b and 52% along c, a contrast of 5 points.", "The absorption of a small sphere of it in water has no strong, clear peak between 0.5 and 5 eV, but rises to 59 μm² per μm³ by 5 eV. The sphere's plasmon needs ε₁ near −3.5 and a small ε₂.", "From 4.67 eV to 4.83 eV, ε₁ is negative for one polarisation and positive for another, and that is the widest of several such stretches. But to count as hyperbolic it has to be larger in size than ε₂ in both, and no such range is 0.05 eV wide. Within that stretch it comes nearest at 4.73 eV, where ε is −0.02 + 8.2i along a, 0.63 + 8.6i along b and −0.68 + 8.8i along c."]}, "run_times": {"this_property": ["r²SCAN single point with independent-particle optics (12 atoms, 320 k-points, 80-point k-mesh for the optics, 182 bands, k·p interpolation between the k-points): 1.8 min on 4 vCPUs (AMD EPYC)."]}}